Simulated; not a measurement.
{"formula": "Cu2Cd0.5Mn0.5GeS4", "space_group": "Pmn2_1", "property": "random alloy", "of": {"alloy": "Cu2Cd1-xMnxGeS4", "x": 0.5}, "method": {"name": "r²SCAN on a special quasirandom cell of 128 atoms, at 0 K and without the entropy of mixing; the gap is HSE06's without spin–orbit coupling, from that cell's highest filled level to its lowest empty one", "program": "The DFT code, and icet 4.0 for the arrangement", "known_error": "We have no test on such alloys, and in our tests on seven alloys with a gap and no moments, whose interaction parameters were between 0 and 0.25 eV, those lay 0.03 eV from measured or fitted values on average, usually above."}, "notes": ["In our tests two codes' mixing energies differed by up to 1.3 meV per atom, which here would be 0.04 eV in the interaction parameter.", "Without a U, r²SCAN's gap in a compound with moments on an open d shell can be several times too narrow, or missing.", "r²SCAN can choose the wrong magnetic order for an end member, or give one to a crystal that really has none.", "The distances are means over each shared site's 4 nearest atoms."], "values": {"band_gap_eV": null, "mixing_energy_meV_per_atom": 1.3, "interaction_parameter_eV_per_shared_site": 0.041, "formation_energy_eV_per_atom": -0.556, "net_spin_moment_μB_per_atom": 0.0, "mean_sizes_of_spin_moments_in_atomic_spheres_μB": {"Mn": 4.17}, "density_g_per_cm3": 4.4, "volume_Å3_per_atom": 19.4, "volume_above_vegards_law_percent": 0.0, "mean_nearest_neighbour_distances_Å": {"Cd–S": 2.54, "Mn–S": 2.43}}, "structure": {"cell": {"a": 7.633, "b": 6.502, "c": 6.254}, "sites": [["Cu", "4b", 0.2493, 0.1727, 0], [{"Cd": 0.5, "Mn": 0.5}, "2a", 0, 0.3411, 0.4958], ["Ge", "2a", 0, 0.6755, 0.9946], ["S", "2a", 0, 0.3443, 0.8924], ["S", "2a", 0, 0.6957, 0.3537], ["S", "4b", 0.2344, 0.8426, 0.8649]], "relaxed_in": "r²SCAN", "starting_structure": "one between the relaxed Cu2CdGeS4 and Cu2MnGeS4, both begun in the structure of Cu2CdGeS4, which is a measured one from the Crystallography Open Database"}, "ground_state": {"method": "r²SCAN", "program": "dft", "energy_above_hull_meV_per_atom": 1}, "notes_on_the_results": {"notes": ["Its gap in HSE06 has no value. The magnetic cell is over our size limit for HSE06, of about 1370 valence electrons.", "The cell's spins were started in the antiferromagnetic order that was found for Cu2MnGeS4. No other start was tried, so a lower state may exist, and a real alloy's spins may be disordered. The mixing energy is taken from each end member's own lowest state, which for Cu2CdGeS4 has no moments.", "The structure is the supercell's average, in Cu2CdGeS4's symmetry, and the atoms lie up to 0.08 Å from its sites. A learned potential took the relaxation's first steps, and DFT finished it.", "The formation energy is relative to fcc Cu, hcp Cd, antiferromagnetic δ-Mn (lower in r²SCAN than its usual form), diamond Ge and orthorhombic S₈."]}, "run_times": {"this_property": ["r²SCAN single point (16 atoms, 36 k-points, spin-polarised): 7 s on 16 vCPUs (AMD EPYC).", "r²SCAN single point, 2 runs (16 atoms): 37 s (120 k-points) and 46 s (128 k-points) on 4 vCPUs (Intel Xeon 6975P-C).", "r²SCAN relaxation (16 atoms, 72 k-points, 4 steps): 25 s on 4 vCPUs (AMD EPYC 9R45).", "r²SCAN single point with band energies, 2 runs (16 atoms, 72 k-points): 19 s (bands at 4 k-points) and 41 s (bands at 95 k-points) on 4 vCPUs (AMD EPYC 9R45).", "The learned potential PET-OMat, first guess at the structure, which DFT may not use (16 atoms): 7 s on 4 vCPUs (AMD EPYC).", "r²SCAN single point, 7 runs (16 atoms, spin-polarised): from 31 s (36 k-points, light settings) to 51 s (36 k-points) on 4 vCPUs (Intel Xeon), summing to 4.9 min.", "r²SCAN single point, 12 runs (spin-polarised): from 19 s (32 atoms, 24 k-points, light settings) to 15 min (128 atoms, 18 k-points) on 16 vCPUs (Intel Xeon), summing to 21 min.", "r²SCAN relaxation, 4 runs (spin-polarised): from 21 s (16 atoms, 36 k-points, 2 steps) to 10 min (128 atoms, 12 k-points, 4 steps) on 16 vCPUs (Intel Xeon), summing to 12 min.", "r²SCAN single point with band energies, 4 runs (spin-polarised): from 84 s (32 atoms, 80 k-points, bands at 11 k-points) to 21 min (128 atoms, 18 k-points, bands at 7 k-points) on 16 vCPUs (Intel Xeon), summing to 45 min.", "The learned potential PET-OMat, relaxations of the shaken end members, with the choice of their supercell (128 atoms): 36 s on 4 vCPUs (Intel Xeon).", "icet and the learned potential PET-OMat, search for a special quasirandom structure, and its relaxation to start DFT from (128 atoms): 42 s on 4 vCPUs (Intel Xeon).", "Together these used 21 vCPU-hours.", "Its runs, timed or not, include those on its pure end members."]}}